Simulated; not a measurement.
{"series": "The Si adatom on WSi2 (C11b)", "what_changes": "the face", "about": "These values are gathered from the members' own records, and the series may have further members that aren't given here. A pair of members is compared in the methods that have both. The methods disagree on it if two put it in opposite orders, each by more than any stated margin, and it's otherwise too close to tell if one is within that margin. Signs are counted likewise. A percentage is null where the mean size is within the margin. Agreement between methods doesn't show that they're right.", "quantities": [{"quantity": "its migration barrier in the easiest direction, in eV", "methods_and_checks": ["Plane-wave DFT, on the structures of each member's meta-GGA, which began from a learned potential's search. PBEsol and RPBE are single points. A migration barrier is the highest saddle of the lowest route found on which the defect advances without end, over the lowest form that has the same atoms, which needn't lie on that route. The faces are bare and relaxed, and are ideal cuts unless a note says otherwise. A plane's energy here is the mean of an ideal cut's two sides, so a single face of another plane can be lower. This method missed its lab check. The main method differed from 11 measured barriers of a metal's own adatom, on faces of Al, Cu, Ir, Rh and W, by 22% on average (9 too high), and gave no value for 1 more. Our limit for passing is 20%. Vacancies, formation energies and compounds' faces are unchecked."], "members": [{"member": "(001)"}, {"member": "(101)", "note": "Its cell has 80 sites. In r²SCAN the Si adatom on (101) forms for under 0.15 eV, so in equilibrium this face wouldn't stay as it was cut.", "r²SCAN": 0.48, "PBEsol": 0.56, "RPBE": 0.56}, {"member": "(103)", "note": "Its cell has 75 sites. From the route's own lowest form its barrier is 0.10 eV in r²SCAN. In r²SCAN the Si adatom on (103) forms for under 0.15 eV, so in equilibrium this face wouldn't stay as it was cut. In r²SCAN the W vacancy on (103) forms for under 0.15 eV, so in equilibrium this face wouldn't stay as it was cut.", "r²SCAN": 0.37, "PBEsol": 0.4, "RPBE": 0.35}, {"member": "(110)", "note": "Its cell has 120 sites. In r²SCAN the Si adatom on (110) forms for under 0.15 eV, so in equilibrium this face wouldn't stay as it was cut. In r²SCAN the W vacancy on (110) forms for under 0.15 eV, so in equilibrium this face wouldn't stay as it was cut.", "r²SCAN": 0.68, "PBEsol": 0.59, "RPBE": 0.58}, {"member": "(112)", "note": "Its cell has 112 sites. Its face's top atoms have shifted, to a form that DFT puts under the ideal cut. In r²SCAN the Si adatom on (112) forms for under 0.15 eV, so in equilibrium this face wouldn't stay in this form.", "r²SCAN": 0.61, "PBEsol": 0.59, "RPBE": 0.5}]}]}